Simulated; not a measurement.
{"property": "adsorption energy beyond DFT", "adsorbate": "NH3", "adsorbate_name": "ammonia", "adsorbate_formula": "H3N", "surface": "bare α-Al₂O₃(0001)", "series": ["Adsorption of the hydrides of C, N, O and F on bare α-Al₂O₃(0001), changing the element", "Adsorption of the hydrides of group 15 on bare α-Al₂O₃(0001), changing the element", "Adsorption of ammonia and the methylamines on bare α-Al₂O₃(0001), changing the number of methyl groups", "Adsorption of ammonia and the primary amines, RNH2, on bare α-Al₂O₃(0001), changing the group R", "Adsorption of NHx on bare α-Al₂O₃(0001), changing the number of H", "Adsorption of NH3 on bare oxides, changing the oxide", "Adsorption of NH3 on bare Al₂O₃, changing its form and face", "Adsorption of NH3 on α-Al₂O₃(0001), changing how the surface is ended"], "definition": "The energy of the slab with one adsorbate, less those of the relaxed clean slab and the free adsorbate, so that a negative one means binding. It has no zero-point, thermal or spin–orbit term.", "slab": "The slab was cut from the bulk crystal, with 4 Al–O₃–Al layers, of which the lowest is held. Its back is bare and relaxed. Its cell has 56 Al and 84 O, and one adsorbate on one side, which is 0.73 per nm².", "structures": "A value beyond DFT is from single points on r²SCAN+rVV10's lattice and structures, and not at its own minimum. The structure with the adsorbate is the lowest found in which it stays whole, from poses that learned potentials proposed. Its N is bonded to 1 Al of the surface.", "methods": {"RPA": "Exact exchange and the RPA's correlation on PBEsol's orbitals, with PAW, cutoffs of 570 eV for the orbitals and 200 eV for the response, and the DFT code's own corrections for that cutoff and for the mesh. It takes the whole slab, without spin, in a cell 20 Å high, with the Γ point, and the free adsorbate in a box. rSE adds renormalised single excitations.", "the functionals": "Plane-wave PAW DFT, with a dipole correction and Gaussian smearing of 0.01 eV, extrapolated to none. r²SCAN+rVV10 relaxed the slabs at a cutoff of 570 eV with the Γ point. rev-vdW-DF2, RPBE-D3, HSE06-D3 and ωB97M-V are self-consistent single points on those structures, at 510 eV (570 for ωB97M-V). D3 is the dftd3 library's, with zero damping for RPBE and Becke–Johnson damping for HSE06. The free adsorbate is in a box, at Γ. The DFT code's cutoffs are the middle of a smooth edge, and its single points have its search for lower electronic states. The slab's runs have no spin, and that with the adsorbate was tested for a magnetic state."}, "known_errors": {"beyond DFT": "Against 25 measured energies of small molecules on bare MgO, TiO₂ and ZnO, RPA+rSE erred by 0.15 eV (24%) on average, nearly all by binding too strongly, which met our marks; RPA erred by 0.09 eV (15%) on average, which met our marks; r²SCAN+rVV10 erred by 0.12 eV (20%) in the same cases. In 76 adsorptions on covalent faces, mostly weak ones (with a median of 0.4 eV), correcting a cluster to CCSD(T) moved RPA+rSE by 0.03 eV (6%) on average, and the RPA alone lay 0.09 eV (17%) from the result. In tests of convergence alone, a finer mesh or a higher response cutoff moved the RPA by 0.01 eV (1%) on average.", "the functionals": "Against 25 measured energies of small molecules on bare MgO, TiO₂ and ZnO, r²SCAN+rVV10 passed our check. It missed them by 0.12 eV on average (20% of their mean), always binding too strongly, and changes between like cases by 0.08 eV (23%). The other methods' errors in the energies were 9% in rev-vdW-DF2, 17% in RPBE-D3, 24% in HSE06-D3 and 19% in ωB97M-V. In 76 adsorptions of molecules on silicon and, less often, its oxide and nitride, mostly weak ones, the mean differences from our values corrected to CCSD(T) were 8% (0.05 eV) for r²SCAN+rVV10, 10% for rev-vdW-DF2, 12% for ωB97M-V, 15% for RPBE-D3 and 17% for HSE06-D3. In 70 random cases, two searches that were at least as thorough as this one differed by over 0.05 eV in five (by up to 1.2 eV, or about 50%), and in a sixth only one of them found a minimum with the molecule whole. So a lower structure is missed in a few per cent or more. In 25 cases, 1.3 to 2 times the area moved the energy by 0.02 eV on average (1%), and 0.19 at most. In 27 cases on nine crystalline faces, a slab half as thick again moved it by 0.01 eV on average (1%) and 0.08 at most, but on rutile TiO₂(110) the thickness moved it by up to 0.3 eV (12%)."}, "adsorption_energy_eV": {"RPA+rSE": -1.77, "RPA": -1.71, "r²SCAN+rVV10": -1.83, "rev-vdW-DF2": -1.68, "RPBE-D3": -1.58, "HSE06-D3": -1.84, "ωB97M-V": -1.78}, "agreement": "All the methods agree on the sign.", "parts_of_RPA+rSE_eV": {"without_correlation": -1.4, "RPA_correlation": -0.31, "single_excitations": -0.06}, "structure": {"about": "In Å, from the slab's nearest atom, with z along the outward normal.", "cell_ang": [[12.576, 0.0, 0.0], [-6.288, 10.891, 0.0], [0.0, 0.0, 24.0]], "adsorbate": ["N 0.02 0.00 1.97", "H -0.90 0.22 2.35", "H 0.68 0.70 2.31", "H 0.31 -0.90 2.33"], "nearest_atoms_of_the_slab": ["Al 0.00 0.00 0.00", "O 1.55 -0.58 -0.45", "O -0.27 1.63 -0.45", "O -1.28 -1.05 -0.45", "O 2.29 2.04 -0.41", "O 0.62 -3.00 -0.41", "O -2.91 0.96 -0.41", "Al 2.67 0.51 -1.29", "Al -0.89 -2.57 -1.29", "Al -1.78 2.06 -1.29"]}, "run_times": ["the RPA on PBEsol's orbitals, in the DFT code (144 atoms): 56 s on one H200.", "the RPA on PBEsol's orbitals, in the DFT code (140 atoms): 59 s on one H100.", "the RPA on PBEsol's orbitals, for the free adsorbate, in the DFT code (4 atoms): 13 s on one H100."]}